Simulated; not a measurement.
{"formula": "CaCF", "space_group": "C2/m", "property": "spin–orbit splittings at the band edges", "method": {"name": "r²SCAN with spin–orbit coupling", "program": "dft", "known_error": "In our tests on 11 semiconductors with no atom heavier than tellurium, r²SCAN's split-off energies were typically 5% under the measured ones (in Carrier and Wei, arXiv:cond-mat/0403409), while its gaps are usually too narrow, and its spin splittings have had only one test against measurement (Sakano et al., arXiv:1205.3005)."}, "notes": ["The bands, and so the gap, were made self-consistent with spin–orbit coupling, with no atom moved.", "The crystal has an inversion, which with time reversal keeps every level twofold, so no band's spins are split.", "Coordinates of k are in the reciprocal axes of the conventional cell.", "The remaining notes are on the crystal's structure and ground state.", "The gap in r²SCAN is typically 20 to 30% too narrow, by our tests."], "structure": {"cell": {"a": 5.716, "b": 5.266, "c": 5.98, "beta": 104.76}, "sites": [["Ca", "4i", 0.1986, 0, 0.2759], ["C", "4g", 0, 0.3811, 0], ["F", "4h", 0, 0.2447, 0.5]], "relaxed_in": "r²SCAN", "starting_structure": "a calculated one from the Alexandria database"}, "values": {"r²SCAN_gap_without_the_coupling_eV": 3.57, "r²SCAN_gap_with_the_coupling_eV": 3.57, "valence_top_at": "near k = (0.44, 0, −0.08)", "conduction_bottom_at": "zone-boundary point k = (0, 0, 0.5)", "valence_spin_splitting_meV": 0, "valence_spin_splitting_coefficient_α_eV_Å": 0, "conduction_spin_splitting_meV": 0, "conduction_spin_splitting_coefficient_α_eV_Å": 0}, "ground_state": {"method": "r²SCAN", "program": "dft", "energy_above_hull_meV_per_atom": 72, "magnetic_order": "none"}, "notes_on_the_results": {"notes": ["Without the coupling, neither edge is a threefold level that lies clear of the other bands, so no split-off energy is given."]}, "run_times": {"this_property": ["r²SCAN+SOC single point with band energies (6 atoms, 128 k-points, with a search for the band edges over many further k-points): 4 s on 16 vCPUs (AMD EPYC)."]}}